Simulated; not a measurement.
{"formula": "Sc3InO", "space_group": "Cmcm", "property": "electric field gradients and quadrupole couplings", "method": {"name": "r²SCAN", "program": "dft", "known_error": "In our tests on 74 crystals, 83 quadrupole couplings of various elements lay typically 10% from the measured ones, and within 25% four times in five, though small ones can be far off."}, "notes": ["The gradients are for atoms at rest. Vzz is the tensor's principal value of largest size. A coupling is the size of eQVzz/h, for the isotope's tabulated quadrupole moment Q (Stone, IAEA, INDC(NDS)-0833, 2021). A site's number counts its element's sites in the structure's order.", "Spin–orbit coupling is left out, which can move the gradients at and beside In. In our tests it moved some heavy elements' by next to nothing, and Bi's in Bi₂Se₃ by over half."], "caution": "Some of these results are doubtful; see the notes after them.", "values": {"sites": {"Sc1": {"Vzz_1e21_V_per_m2": -5.06, "asymmetry": 0.06, "isotope": "45Sc", "quadrupole_coupling_size_MHz": 26.9, "highest_NQR_line_MHz": 5.77}, "Sc2": {"Vzz_1e21_V_per_m2": 1.78, "asymmetry": 0.16, "isotope": "45Sc", "quadrupole_coupling_size_MHz": 9.46, "highest_NQR_line_MHz": 2.02}, "In": {"Vzz_1e21_V_per_m2": 3.73, "asymmetry": 0.52, "Vzz_axis": "along b (towards a neighbouring O)", "isotope": "115In", "quadrupole_coupling_size_MHz": 69.7, "highest_NQR_line_MHz": 11.4}, "O": {"Vzz_1e21_V_per_m2": -2.89, "asymmetry": 0.02, "isotope": "17O", "quadrupole_coupling_size_MHz": 1.79, "highest_NQR_line_MHz": 0.536}}}, "structure": {"cell": {"a": 6.074, "b": 10.273, "c": 6.01}, "sites": [["Sc", "4c", 0, 0.2466, 0.25], ["Sc", "8e", 0.2545, 0, 0], ["In", "4c", 0, 0.7642, 0.25], ["O", "4c", 0, 0.4475, 0.25]], "relaxed_in": "r²SCAN", "starting_structure": "a calculated one from the Alexandria database"}, "ground_state": {"method": "r²SCAN", "program": "dft", "energy_above_hull_meV_per_atom": 71, "magnetic_order": "none"}, "notes_on_the_results": {"notes": ["By Löwdin's projections, In's p orbital along the axis of Vzz holds 0.98 electrons, and the two across it 0.98 each on average. These counts move charge from anions to cations, so they compare only between sites with like neighbours, and to about 0.03 electron. In our tests an imbalance of under 0.2 electron followed the gradient poorly.", "At Sc1, Sc2 and O, a coarser mesh of k-points may change the gradient by up to a quarter, or by 0.04 × 10²¹ V/m² where it is small.", "The remaining notes are on the crystal's structure and ground state.", "The crystal lies 71 meV per atom above another structure of this formula, one from OQMD in space group Pm-3m."]}, "run_times": {"this_property": ["r²SCAN single point with electric field gradients, 2 runs (10 atoms): 12 s (1,024 k-points) and 19 s (2,160 k-points) on 16 vCPUs (AMD EPYC).", "r²SCAN single point (10 atoms, 480 k-points): 22 s on 4 vCPUs (AMD EPYC).", "Together these used 9.7 vCPU-minutes."]}}